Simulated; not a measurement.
{"formula": "CoGa3", "space_group": "P4_2/mnm", "property": "surface energy and work function", "of": {"face": "(0 0 1)", "terminations": ["half a plane of Ga, with Ga at 0.10 Å beneath it as cut", "half a plane of Ga, with CoGa at 1.55 Å beneath it as cut"]}, "method": {"name": "r²SCAN on a slab", "program": "dft", "known_error": "In our r²SCAN tests, work functions were 0.2 eV too low on average and up to 0.7 (37 faces of 16 crystals), and five elements' mean surface energies within 21% of measurement; compounds' are untested."}, "notes": ["The slab has no spin, so any moment that Co would take up at the face is left out.", "The surface stress is rough: in our test on one face of a metal, it went from 0.8 to 1.9 N/m with the mesh and the thickness.", "The cut leaves half of one plane on each side, and a face that ends in a whole plane can have very different values.", "The cut breaks 23.6 Ga–Ga (2.66 to 2.87 Å) and 13.1 Co–Ga (2.35 to 2.46 Å) bonds per nm², for the two new faces together.", "The slab's two sides differ, so its energy and stress are their means, and any pair of numbers is in the order of the terminations.", "The slab is bare and stoichiometric. A learned potential (PET-OMat) chose its cut and starting positions, from which r²SCAN relaxed it, with its middle held. A reconstruction may have been missed, and no other thickness was tried."], "caution": "Some of these results are doubtful; see the notes after them.", "structure": {"cell": {"a": 6.179, "c": 6.404}, "sites": [["Co", "4f", 0.1561, 0.1561, 0], ["Ga", "4c", 0, 0.5, 0], ["Ga", "8j", 0.3481, 0.3481, 0.2578]], "relaxed_in": "r²SCAN", "starting_structure": "a measured one from the Crystallography Open Database", "slab": {"atoms": 32, "thickness_A": 12.8, "surface_cell": {"a": 6.18, "b": 6.18, "gamma": 90.0}}}, "values": {"mean_surface_energy_J_per_m2": 1.18, "work_function_eV": [4.2, 4.02], "mean_tensile_surface_stress_averaged_over_directions_N_per_m": 1.2, "outer_atoms_move_out_from_slab_middle_A": [{"Ga": -0.76}, {"Ga": 0.09}]}, "ground_state": {"method": "r²SCAN", "program": "dft", "energy_above_hull_meV_per_atom": 0, "magnetic_order": "none"}, "notes_on_the_results": {"notes": ["Relaxing moves Ga atoms by up to 1.3 Å, so the values are of a face that has rearranged, and may no longer end as it was cut.", "Another cut of this face gives 1.35 J/m², as the mean of its two sides."]}, "run_times": {"this_property": ["The learned potential PET-OMat, first guess at the structure, which DFT may not use (16 atoms): 8 s on 4 vCPUs (Intel Xeon).", "The learned potential PET-OMat, screening and relaxations of candidate slabs, 3 runs (at most 112 atoms): from 71 s (1 face) to 6.8 min (13 faces) on 16 vCPUs, summing to 9.9 min.", "r²SCAN relaxation in a fixed cell, 6 runs (cell with vacuum): from 54 s (32 atoms, 36 k-points, 6 steps) to 3.1 min (64 atoms, 25 k-points, 6 steps) on 16 vCPUs, summing to 12 min.", "r²SCAN single point, 12 runs: from 17 s (16 atoms, 891 k-points) to 3.0 min (64 atoms, 49 k-points, cell with vacuum) on 16 vCPUs, summing to 17 min.", "Together these used 10 vCPU-hours.", "These runs were for 6 cuts of its faces together."]}}